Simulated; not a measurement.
{"formula": "InTaO4", "space_group": "P2/c", "property": "infrared spectrum", "method": {"name": "r²SCAN, from the harmonic vibrations at Γ and the Born charges", "program": "dft", "known_error": "In our tests of r²SCAN on 200 measured infrared and Raman lines of 41 crystals, half of the frequencies were within 1.6% and nine in ten within 7%, soft ones worst, but no intensity was compared with a measurement."}, "notes": ["By symmetry, the optical modes are 8Ag + 10Bg, seen in Raman spectra alone; and 7Au + 8Bu, seen in infrared spectra alone.", "The lines are at their harmonic, transverse frequencies. Stability away from Γ wasn't calculated. Only some are described one by one, mostly the strongest. Intensities are areas, averaged over directions and for a mole of the formula as it's written. A relative one has the largest as 100, and is null where symmetry forbids the line. Brackets give the direction of the field that is absorbed. Only the main shares of the kinetic energy are given. A line with no motion named may still stretch bonds.", "The values leave out spin–orbit coupling.", "The remaining notes are on the crystal's structure and ground state.", "In a wide-gap oxide of Ti, V, Nb, Ta, Mo or W, the gap in r²SCAN is typically 0 to 15% below the measured edge of absorption, by our tests."], "values": {"infrared_active_lines": 15, "strongest_line_cm-1": 615, "its_intensity_km_per_mol": 1327, "total_intensity_km_per_mol": 6489, "highest_polar_longitudinal_frequency_cm-1": 812, "lines": [{"frequency_cm-1": 108, "symmetry": "Bg", "relative_intensity": null, "raman_active": true, "kinetic_energy": "Ta 69%, In 26%"}, {"frequency_cm-1": 263, "symmetry": "Bu (⊥ b)", "relative_intensity": 37, "raman_active": false, "kinetic_energy": "O 47%, Ta 30%, In 23%"}, {"frequency_cm-1": 293, "symmetry": "Au (∥ b)", "relative_intensity": 46, "raman_active": false, "kinetic_energy": "O 88%"}, {"frequency_cm-1": 336, "symmetry": "Bu (⊥ b)", "relative_intensity": 48, "raman_active": false, "kinetic_energy": "O 80%, In 17%"}, {"frequency_cm-1": 446, "symmetry": "Au (∥ b)", "relative_intensity": 38, "raman_active": false, "kinetic_energy": "O 97%"}, {"frequency_cm-1": 472, "symmetry": "Bu (⊥ b)", "relative_intensity": 55, "raman_active": false, "kinetic_energy": "O 94%", "motion": "stretches Ta–O"}, {"frequency_cm-1": 497, "symmetry": "Bu (⊥ b)", "relative_intensity": 50, "raman_active": false, "kinetic_energy": "O 95%", "motion": "stretches Ta–O"}, {"frequency_cm-1": 519, "symmetry": "Au (∥ b)", "relative_intensity": 39, "raman_active": false, "kinetic_energy": "O 96%", "motion": "stretches Ta–O"}, {"frequency_cm-1": 615, "symmetry": "Bu (⊥ b)", "relative_intensity": 100, "raman_active": false, "kinetic_energy": "O 93%", "motion": "stretches Ta–O"}, {"frequency_cm-1": 821, "symmetry": "Ag", "relative_intensity": null, "raman_active": true, "kinetic_energy": "O 98%", "motion": "stretches Ta–O"}], "all_absorbing_lines_cm-1": [154, 181, 184, 224, 263, 293, 329, 336, 446, 472, 497, 519, 600, 615, 777], "their_relative_intensities": [6, 6, 18, 23, 37, 46, 6, 48, 38, 55, 50, 39, 8, 100, 9]}, "structure": {"cell": {"a": 4.843, "b": 5.799, "c": 5.168, "beta": 91.31}, "sites": [["In", "2e", 0, 0.1772, 0.25], ["Ta", "2f", 0.5, 0.6733, 0.25], ["O", "4g", 0.2404, 0.1202, 0.5994], ["O", "4g", 0.2856, 0.3969, 0.0633]], "relaxed_in": "r²SCAN", "starting_structure": "a measured one from the Crystallography Open Database"}, "measured": ["The measured highest Raman-active phonon that isn't an LO mode is 829 cm⁻¹, at room temperature, by Raman scattering, on a polycrystal (Errandonea et al., arXiv:1610.06739, 2016).", "A measured frequency includes anharmonicity, which a harmonic one leaves out, and a mode that the measurement doesn't see can lie higher."], "ground_state": {"method": "r²SCAN", "program": "dft", "energy_above_hull_meV_per_atom": 0, "magnetic_order": "none"}, "notes_on_the_results": {"notes": ["The Born charges, as means over directions and each element's atoms, are 3.89 for In, 6.06 for Ta and −2.49 for O."]}, "run_times": {"this_property": ["r²SCAN DFPT Γ-point phonons, permittivity and Born charges with their ground state (12 atoms, 72 k-points, 288-point k-mesh for the field's response in a reduced basis): 1.9 min on 16 vCPUs (AMD EPYC)."]}}